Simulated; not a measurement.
{"formula": "Hf3Co2Zn3", "space_group": "P-62m", "property": "magnetic moments under pressure", "method": {"name": "r²SCAN, from cells of slightly less and more volume with the shape and atoms relaxed, at 0 K", "program": "dft", "known_error": "In our tests of r²SCAN on three strongly magnetic metals, the net moment's fall with pressure was within 12% of the measured one in two of them, but three times too small in YFe₂, and in 29 crystals whose d ln m/d ln V was 1 or more, another meta-GGA found no magnetic order in half, and typically differed by a factor of two in the rest."}, "notes": ["The values leave out spin–orbit coupling.", "The remaining notes are on the crystal's structure and ground state.", "r²SCAN puts the magnetic metals Cr, Fe and Co too low in energy beside many of their compounds, so one that has been made can seem unstable, most of all where that element is among its competing phases.", "r²SCAN can give a metal moments that are too large, or that the real one lacks, and can choose the wrong order."], "structure": {"cell": {"a": 6.844, "c": 3.185}, "sites": [["Hf", "3f", 0.4229, 0, 0], ["Co", "2d", "1/3", "2/3", 0.5], ["Zn", "3g", 0.7733, 0, 0.5]], "relaxed_in": "r²SCAN", "starting_structure": "a calculated one from the Alexandria database"}, "values": {"log_moment_slope_with_log_volume": 4.15, "hydrostatic_bulk_modulus_GPa": 126}, "ground_state": {"method": "r²SCAN", "program": "dft", "energy_above_hull_meV_per_atom": 55, "magnetic_order": "antiferromagnetic"}, "notes_on_the_results": {"notes": ["With 2% less and more volume (steps of 0.02 in ln V), and the shape and atoms relaxed, in the same magnetic order, the pressure changes by +2.64 and −2.42 GPa, which is a bulk modulus of 126 GPa. Each 1% of volume changes a by 0.35% and c by 0.30%.", "The integral of the spin density's size, which is 0.28 μB per atom, changes by −8.39% when squeezed and by +8.20% when stretched, so d ln m/d ln V is 4.15."]}, "run_times": {"this_property": ["r²SCAN relaxation in a fixed cell, 7 runs (8 atoms, 1,024 k-points, spin-polarised): from 31 s (2 steps) to 65 s (3 steps) on 16 vCPUs, summing to 5.2 min."]}}